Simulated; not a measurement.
{"formula": "Bi2ScGaO6", "space_group": "P2_1/c", "property": "refractive index and optical absorption", "method": {"name": "r²SCAN by independent particles, moved to HSE06's gap, without excitons, local fields, phonons or spin–orbit coupling", "program": "dft", "known_error": "In our tests on 54 crystals with direct gaps over 1.2 eV, it missed the refractive index measured below the gap by 3% on average, while Abbe numbers were about a quarter too high, and absorption near the edge was often only half the measured."}, "notes": ["If p, d or f levels of Bi form a band edge, spin–orbit coupling mixes them, which can shrink the spread between polarisations.", "The onsets share the error of HSE06's gap. In our tests on 56 compounds of Tl, Pb or Bi, HSE06 without spin–orbit coupling missed the measured gap by 0.5 eV on average, and was usually too wide.", "The remaining notes are on the crystal's structure and ground state.", "With spin–orbit coupling a gap in r²SCAN is usually too narrow, so it needn't be nearer the real one than the gap without."], "caution": "Some of these results are doubtful; see the notes after them.", "structure": {"cell": {"a": 5.471, "b": 5.72, "c": 9.592, "beta": 124.7}, "sites": [["Bi", "4e", 0.2405, 0.0448, 0.749], ["Sc", "2a", 0, 0, 0], ["Ga", "2d", 0.5, 0, 0.5], ["O", "4e", 0.1511, 0.1905, 0.4528], ["O", "4e", 0.2667, 0.7036, 0.4514], ["O", "4e", 0.3575, 0.0289, 0.2571]], "relaxed_in": "r²SCAN", "starting_structure": "a calculated one from the Alexandria database"}, "values": {"refractive_index_at_long_wavelengths": 2.41, "electronic_permittivity": 5.8, "refractive_index_at_589_nm": 2.5, "refractive_index_at_589_nm_by_polarisation": {"along b": 2.48, "nearly perpendicular to the ab plane": 2.51, "at 9° from a": 2.53}, "birefringence_at_long_wavelengths": 0.044, "birefringence_at_589_nm": 0.049, "abbe_number": 20, "onset_of_direct_absorption_at_1_per_μm_eV": 4.08, "onset_above_band_gap_eV": 0.16, "onset_of_direct_absorption_at_10_per_μm_eV": 4.35, "direct_absorption_at_589_nm_per_μm": 0, "efficiency_of_an_ideal_solar_cell_0.5_μm_thick_by_direct_absorption_percent": 0.0}, "ground_state": {"method": "r²SCAN", "program": "dft", "energy_above_hull_meV_per_atom": 57, "magnetic_order": "none"}, "notes_on_the_results": {"notes": ["Every transition is moved up by 0.64 eV, which makes the least direct gap 4.06 eV, as in HSE06. The band gap in HSE06 is 3.93 eV, and without phonons nothing is absorbed between the two.", "The transition across r²SCAN's least direct gap, at Γ, is allowed: its Kane energy 2|p|²/m is 2.50 eV, as a mean over polarisations.", "Some polarisation reaches 1 per μm at 4.06 eV, and at 4.28 eV all of them do, a spread of 0.22 eV. The first polarisation lies perpendicular to the ab plane and the last along b, 90° apart.", "Up to 11 eV, the mean ε₂, smoothed, has peaks of 10 at 6.0 eV and 9.9 at 7.0 eV.", "Spin–orbit coupling, which is left out, narrows the least direct gap by 0.61 eV, and may move the onsets by as much.", "The remaining notes are on the crystal's structure and ground state.", "Without spin–orbit coupling, a wide gap in r²SCAN of an oxide of Bi is typically within about 10% of the measured edge of absorption."]}, "run_times": {"this_property": ["HSE06 single point with band energies (20 atoms, 24 k-points, bands at 7 k-points): 30 s on 16 vCPUs (AMD EPYC).", "r²SCAN single point with independent-particle optics, 2 runs (20 atoms, 72 k-points): 24 s (1 k-point for the optics, 41 empty bands) and 6.9 min (66 empty bands) on 4 vCPUs (AMD EPYC).", "Together these used 37 vCPU-minutes."]}}